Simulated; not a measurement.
{"formula": "K4Ge(P2S6)2", "space_group": "C2/c", "property": "orbital make-up of the electronic states", "method": {"name": "r²SCAN+rVV10, with Löwdin's projections of the states", "program": "our DFT code", "known_error": "In our tests on 61 crystals, our DFT code and VASP agreed within 0.05 eV on a centre and 1 point on a share nine times in ten, but another choice of orbitals often changes a share by 10 to 60% of itself, and typically moves a centre by 0.1 eV, or by 0.3 for an early metal's d and 0.7 for a metal's p."}, "notes": ["Our DFT code projects the states on free atoms' orbitals, made orthogonal by Löwdin's method, and our own script averages over energy, so counts and shares are approximate.", "A shell's centre is the mean energy of the middle 80% of its filled states, over all its element's atoms, and its marks are the means around their 10% and 90% points. Its count includes its share of the bonds, so a formally empty shell has one too.", "Energies are from the valence-band top, and states are counted down to −17 eV. A shell may have gaps between its marks, so its centre is a mean and needn't be a level. Weight in a distant band can pull a mark far out, and the centre too.", "The shares of the highest filled and the lowest empty state are means over any states that are degenerate with them. Those within 0.3 eV can differ, since a flatter band nearby can outweigh that state.", "The rest of the states lies in shells that aren't named, such as most elements' outer s, or in no orbital, as between the atoms. Most metals' empty p shells aren't projected on, so their neighbours' counts and shares take in part of that weight.", "The remaining notes are on the crystal's structure and ground state.", "The gap in r²SCAN+rVV10 is typically 20 to 30% too narrow, by our tests."], "values": {"filled_shells": {"K 3p": {"electrons_per_atom": 6.0, "centre_eV": -12.69, "lower_mark_eV": -13.1, "upper_mark_eV": -12.3}, "Ge 4s": {"electrons_per_atom": 1.2, "centre_eV": -10.35, "lower_mark_eV": -15.3, "upper_mark_eV": -6.4}, "Ge 4p": {"electrons_per_atom": 2.2, "centre_eV": null, "lower_mark_eV": null, "upper_mark_eV": -2.8}, "P 3p": {"electrons_per_atom": 2.9, "centre_eV": null, "lower_mark_eV": null, "upper_mark_eV": -2.5}, "S 3p": {"electrons_per_atom": 4.6, "centre_eV": -2.13, "lower_mark_eV": -5.9, "upper_mark_eV": -0.3}}, "shares_within_0.3_eV_of_the_valence_band_top_percent": {"S 3p": 94, "P 3p": 2, "the rest": 4}, "shares_within_0.3_eV_of_the_conduction_band_bottom_percent": {"S 3p": 52, "Ge 4s": 28, "P 3p": 6, "Ge 4p": 1, "the rest": 13}, "shares_of_the_highest_filled_state_percent": {"S 3p": 96, "P 3p": 1, "the rest": 3}, "shares_of_the_lowest_empty_state_percent": {"S 3p": 50, "Ge 4s": 30, "P 3p": 4, "Ge 4p": 1, "the rest": 15}}, "structure": {"cell": {"a": 11.992, "b": 7.764, "c": 23.176, "beta": 99.81}, "sites": [["K", "8f", 0.0972, 0.0883, 0.1857], ["K", "8f", 0.1845, 0.4766, 0.545], ["Ge", "4e", 0, 0.541, 0.25], ["P", "8f", 0.0963, 0.2844, 0.8748], ["P", "8f", 0.1494, 0.437, 0.3839], ["S", "8f", 0.0409, 0.2999, 0.4199], ["S", "8f", 0.0678, 0.323, 0.6789], ["S", "8f", 0.0789, 0.2067, 0.9532], ["S", "8f", 0.1444, 0.3748, 0.2918], ["S", "8f", 0.1915, 0.1484, 0.8289], ["S", "8f", 0.1906, 0.0686, 0.5777]], "relaxed_in": "r²SCAN+rVV10", "starting_structure": "a measured one from the Crystallography Open Database"}, "ground_state": {"method": "r²SCAN+rVV10", "program": "our DFT code", "energy_above_hull_meV_per_atom": 0, "magnetic_order": "none"}, "notes_on_the_results": {"notes": ["Part of Ge 4p lies far down, among the s bands, which pull its lower mark down to −14.0 eV, and can pull its centre too, which comes out at −6.66 eV, so neither is given as a value.", "Part of P 3p lies far down, among the s bands, which pull its lower mark down to −13.0 eV, and can pull its centre too, which comes out at −6.73 eV, so neither is given as a value.", "The highest energy at which K 3p holds most of the states is −12.31 eV, with no empty range between that and the next filled states."]}, "run_times": {"this_property": ["Our DFT code, r²SCAN+rVV10 single point with density of states (42 atoms, 48 k-points, 243-point k-mesh for the density of states): 2.8 min on 16 vCPUs (AMD EPYC)."]}}